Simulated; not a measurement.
{"formula": "HgGeF3", "space_group": "P-1", "property": "band gap", "method": {"name": "HSE06, without phonons or spin–orbit coupling, but for the values that name the coupling", "program": "dft", "known_error": "In our tests on 31 oxides and halides of Zn, Cd, Ga, In, Ge, Sn or Sb, HSE06's gap was nearly always narrower than the measured one, by 0.55 eV on average."}, "notes": ["The change that spin–orbit coupling makes to the gap is from HSE06 made self-consistent with it.", "Coordinates of k are in the reciprocal axes of the conventional cell."], "caution": "The crystal's structure or ground state is in some doubt; see the notes after the results.", "structure": {"cell": {"a": 6.062, "b": 6.607, "c": 5.801, "alpha": 75.94, "beta": 59.71, "gamma": 68.51}, "sites": [["Hg", "1a", 0, 0, 0], ["Hg", "1b", 0, 0, 0.5], ["Ge", "2i", 0.2578, 0.2711, 0.2649], ["F", "2i", 0.0882, 0.5453, 0.2332], ["F", "2i", 0.4775, 0.2325, -0.074], ["F", "2i", 0.5297, 0.7184, 0.6237]], "relaxed_in": "r²SCAN+rVV10", "starting_structure": "a calculated one from the Alexandria database"}, "values": {"band_gap_eV": 1.31, "gap_type": "indirect", "valence_top_at": "Γ", "conduction_bottom_at": "zone-boundary point k = (0.5, 0, 0)", "least_direct_gap_eV": 1.46, "least_direct_gap_at": "zone-boundary point k = (0.5, 0, 0)", "band_gap_with_spin_orbit_eV": 1.15, "least_direct_gap_with_spin_orbit_eV": 1.3}, "ground_state": {"method": "r²SCAN+rVV10", "program": "dft", "energy_above_hull_meV_per_atom": 58, "band_gap_eV": 1.17, "band_gap_with_spin_orbit_eV": 1.0, "magnetic_order": "none"}, "notes_on_the_results": {"notes": ["The remaining notes are on the crystal's structure and ground state.", "The crystal's relaxation moved far from the starting structure."]}, "run_times": {"this_property": ["HSE06 single point with band energies, 2 runs (10 atoms): 9 s (3×3×3 k-mesh, bands at 1 k-point) and 17 s (100 k-points, bands at 2 k-points) on 16 vCPUs.", "HSE06+SOC single point with band energies (10 atoms, 3×3×3 k-mesh, bands at 1 k-point): 59 s on 16 vCPUs (Intel Xeon).", "Together these used 23 vCPU-minutes."]}}